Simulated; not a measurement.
{"formula": "YCuOSe", "space_group": "P4/nmm", "property": "point defect", "of": {"defect": "Nd on Y's site"}, "method": {"name": "HSE06 supercell at one k-point, with the atoms held where r²SCAN left them after a search in PBEsol, and corrected for its size, with the 4f electrons of Nd held in the core, as many as Nd³⁺ has", "program": "VASP 6.6.1, with our DFT code for the band gap and the permittivities, and pydefect 0.10.1 for the correction", "known_error": "This sort of defect wasn't checked systematically, but donors' levels deeper than 0.1 eV were 0.3 eV from measured ones on average, and anion vacancies' 0.5 eV; any level at which the 4f shell of Nd gains or loses an electron is missing, and so is any charge that needs one."}, "notes": ["Charges from +2 to −2 were calculated, in a supercell of 64 atoms whose images lie 11.0 Å apart. There, at one mean-value k-point, away from Γ, VASP relaxed twelve defect structures with PBEsol, and then, with r²SCAN, the best at each charge that the defect held. A relaxation stops, often at its first step in the second functional, once it is predicted to gain under 4 meV more in the first or 8 meV in the second, and that gain is counted. One that runs out of steps may have up to 50 meV left. The size correction (after Kumagai and Oba) uses a static permittivity of 14 to 21 by axis.", "VASP then ran HSE06 on one of the defect's structures and on the perfect cell, with the atoms held. Those are the states that were stable in r²SCAN or might become so, and the hybrid hasn't tested any other charge. The valence-band top is the perfect cell's highest level, moved by r²SCAN's step from its k-point to the true top, and the gap of 2.4 eV is HSE06's by our DFT code.", "The 4f electrons of Nd are held in the core, so any band edge, level or trapping that they would bring is left out.", "An electron that might trap itself beside it wasn't sought. Only the nearest neighbours are listed, so longer bonds may be left out.", "The remaining notes are on the crystal's structure and ground state.", "r²SCAN puts Cu's and Ag's filled d levels too high, so such a compound's gap is typically 0.6 to 1.1 eV too narrow, and can close."], "caution": "Some of these results are doubtful; see the notes after them.", "structure": {"origin_choice": 2, "cell": {"a": 3.872, "c": 8.737}, "sites": [["Y", "2c", 0.25, 0.25, 0.3723], ["Cu", "2a", 0.75, 0.25, 0], ["O", "2b", 0.75, 0.25, 0.5], ["Se", "2c", 0.25, 0.25, 0.8185]], "relaxed_in": "r²SCAN", "starting_structure": "a calculated one from the Materials Cloud three-dimensional crystals database, as copied in the data set Massive Atomic Diversity"}, "values": {"host_band_gap_eV": 2.43, "stable_charges": [0], "transition_levels": []}, "ground_state": {"method": "r²SCAN", "program": "our DFT code", "energy_above_hull_meV_per_atom": 13, "magnetic_order": "none"}, "notes_on_the_results": {"notes": ["The defect is neutral at every Fermi level, with no level found in the gap. No positive state was found to be stable in the gap. No negative state was found to be stable in the gap.", "Counting from the valence-band top, the study from r²SCAN's energies, in the same gap, has no level in the gap.", "At a charge of 0, it has 4 O at 2.34 Å and 4 Se at 3.17 Å, where Y had 4 O at 2.23 Å and 4 Se at 3.20 Å.", "HSE06 often makes so wide a gap too narrow, by a few tenths of an eV or, in the widest, by over 2 eV, so levels may lie further from one edge or both than is given, and one just inside the true gap may be missed."]}, "run_times": {"this_property": ["Our DFT code, r²SCAN single point (8 atoms, 72 k-points): 7 s on 4 vCPUs (AMD EPYC).", "Our DFT code, HSE06 single point with band energies (8 atoms, 72 k-points, bands at 1 k-point): 24 s on 16 vCPUs (AMD EPYC).", "Our DFT code, r²SCAN single point with band energies (8 atoms, 128 k-points, bands at 4 k-points): 8 s on 4 vCPUs (AMD EPYC).", "Our DFT code, r²SCAN DFPT Γ-point phonons, permittivity and Born charges with their ground state (8 atoms, 100 k-points, further k-points of its own for the field's response): 24 s on 16 vCPUs (AMD EPYC).", "pydefect, finite-size charge corrections, 10 runs: 2 to 3 s each on 4 vCPUs (AMD EPYC), summing to 22 s.", "Its runs, timed or not, include those on the perfect crystal, and the semilocal search for the defect's structures."]}}